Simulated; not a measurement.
{"formula": "W3MoSe4S4", "space_group": "P3m1", "property": "effective masses", "method": {"name": "r²SCAN+rVV10 without spin–orbit coupling or phonons, as the bare bands' conductivity masses, averaged over each edge's carriers at 300 K", "program": "The DFT code and BoltzTraP2 26.3.1", "known_error": "In our tests against HSE06 with spin–orbit coupling, r²SCAN's mean masses were 8% off for the electrons of 12 semiconductors and 13% off for the holes of nine, which were mostly too light."}, "notes": ["A carrier's mass is the harmonic mean over directions.", "The distance to the next band is the least at one k-point, among the states within 0.1 eV of the edge.", "Spin–orbit coupling on its heavy atoms can change the masses markedly.", "Values are capped at 50 mₑ. A heavier mass is only rough, and the interpolation's noise can make it far too light.", "The remaining notes are on the crystal's structure and ground state.", "With spin–orbit coupling a gap in r²SCAN+rVV10 is usually too narrow, so it needn't be nearer the real one than the gap without."], "caution": "Some of these results are doubtful; see the notes after them.", "values": {"electron_mass_mₑ": 0.44, "electron_masses_by_direction_mₑ": {"in the ab plane": 0.29, "along c": "over 50"}, "electron_density_of_states_mass_mₑ": 1.5, "effective_density_of_conduction_states_at_300_K_per_cm3": 4.6e+19, "conduction_bottom_at": "K", "distance_to_the_next_conduction_band_eV": 0.0, "hole_mass_mₑ": 0.88, "hole_masses_by_direction_mₑ": {"in the ab plane": 0.67, "along c": 2.4}, "hole_density_of_states_mass_mₑ": 0.8, "effective_density_of_valence_states_at_300_K_per_cm3": 1.8e+19, "valence_top_at": "Γ", "distance_to_the_next_valence_band_eV": 0.06}, "structure": {"cell": {"a": 3.232, "c": 25.643}, "sites": [["W", "1a", 0, 0, 0], ["W", "1a", 0, 0, 0.4918], ["W", "1b", "1/3", "2/3", 0.2501], ["Mo", "1b", "1/3", "2/3", 0.7416], ["Se", "1a", 0, 0, 0.6759], ["Se", "1a", 0, 0, 0.8072], ["Se", "1b", "1/3", "2/3", 0.0659], ["Se", "1b", "1/3", "2/3", 0.9341], ["S", "1a", 0, 0, 0.1899], ["S", "1a", 0, 0, 0.3102], ["S", "1b", "1/3", "2/3", 0.4316], ["S", "1b", "1/3", "2/3", 0.5519]], "relaxed_in": "r²SCAN+rVV10", "starting_structure": "a calculated one from the Alexandria database"}, "ground_state": {"method": "r²SCAN+rVV10", "program": "dft", "energy_above_hull_meV_per_atom": 14, "magnetic_order": "none"}, "notes_on_the_results": {"notes": ["Electrons, whose edge lies at K: 0.29 mₑ in the ab plane and over 1700 along c, with a harmonic mean of 0.44. Their density-of-states mass, with all bands and valleys, is 1.49 mₑ. Two bands meet at the edge, to within 5 meV.", "With spin–orbit coupling the valence top is at K, so the holes' masses may differ from these.", "The remaining notes are on the crystal's structure and ground state.", "The crystal's relaxation moved far from the starting structure.", "At its size, the gap in r²SCAN+rVV10 is typically 20 to 40% too narrow, by our tests, and can be under half the real one."]}, "run_times": {"this_property": ["r²SCAN+rVV10 single point with band energies, 5 runs (12 atoms, 144 k-points): from 8 s (bands at 42 k-points) to 41 s (bands at 320 k-points) on 16 vCPUs (AMD EPYC), summing to 2.1 min.", "r²SCAN+rVV10 single point with band energies, 2 runs (12 atoms, 144 k-points): 16 s (bands at 6 k-points) and 16 s (bands at 1 k-point) on 4 vCPUs (AMD EPYC).", "BoltzTraP2, band interpolation and Boltzmann transport (12 atoms, 5 bands, 283 irreducible k-points): 28 s on 4 vCPUs (AMD EPYC).", "Together these used 37 vCPU-minutes."]}}